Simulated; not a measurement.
{"formula": "BaAuAlSn2", "space_group": "I4mm", "property": "orbital make-up of the electronic states", "method": {"name": "r²SCAN, with Löwdin's projections of the states", "program": "our DFT code", "known_error": "In our tests on 61 crystals, our DFT code and VASP agreed within 0.05 eV on a centre and 1 point on a share nine times in ten, but another choice of orbitals often changes a share by 10 to 60% of itself, and typically moves a centre by 0.1 eV, or by 0.3 for an early metal's d and 0.7 for a metal's p."}, "notes": ["Our DFT code projects the states on free atoms' orbitals, made orthogonal by Löwdin's method, and our own script averages over energy, so counts and shares are approximate.", "A shell's centre is the mean energy of the middle 80% of its filled states, over all its element's atoms, and its marks are the means around their 10% and 90% points. Its count includes its share of the bonds, so a formally empty shell has one too.", "Energies are from the Fermi level, and states are counted down to −12 eV, or −17 for Ba 5p, Al 3p, Sn 5s and Sn 5p. A shell may have gaps between its marks, so its centre is a mean and needn't be a level. Weight in a distant band can pull a mark far out, and the centre too.", "Densities of states are of both spins, and are converged to about 5%, except beside narrow peaks and in dips. Those at the Fermi level are averaged over about 0.1 eV, so beside a steep edge they take in its tail.", "The rest of the states lies in shells that aren't named, such as most elements' outer s, or in no orbital, as between the atoms. Most metals' empty p shells aren't projected on, so their neighbours' counts and shares take in part of that weight.", "The empty d shell of Ba is projected on for the shares, and not for the counts.", "The d shell of Ba is wide enough to take in part of the neighbours' states, so its weight at the Fermi level can be too high.", "These states are calculated without spin–orbit coupling, which would split Au 5d, Ba 5p and Sn 5p."], "values": {"filled_shells": {"Ba 5p": {"electrons_per_atom": 6.0, "centre_eV": -13.81, "lower_mark_eV": -13.9, "upper_mark_eV": -13.2}, "Au 5d": {"electrons_per_atom": 9.6, "centre_eV": -4.99, "lower_mark_eV": -6.0, "upper_mark_eV": -3.9}, "Al 3p": {"electrons_per_atom": 2.4, "centre_eV": -3.29, "lower_mark_eV": -8.7, "upper_mark_eV": -0.6}, "Sn 5s": {"electrons_per_atom": 1.6, "centre_eV": -7.12, "lower_mark_eV": -9.7, "upper_mark_eV": -2.1}, "Sn 5p": {"electrons_per_atom": 2.9, "centre_eV": -2.91, "lower_mark_eV": -7.2, "upper_mark_eV": -0.6}}, "states_at_the_fermi_level_per_eV_per_atom": 0.35, "mean_states_per_eV_per_atom_in_ranges_from_the_fermi_level": {"−1.5 to 0 eV": 0.44, "−0.3 to 0 eV": 0.36, "0 to 0.3 eV": 0.35, "0 to 1.5 eV": 0.28}, "shares_at_the_fermi_level_percent": {"Sn 5p": 47, "Al 3p": 16, "Ba 5d": 15, "Sn 5s": 8, "Au 5d": 5, "the rest": 9}, "states_at_the_fermi_level_per_eV_per_atom_of_its_element": {"Ba 5d": 0.26, "Au 5d": 0.093, "Al 3p": 0.28, "Sn 5s": 0.067, "Sn 5p": 0.4}}, "structure": {"cell": {"a": 4.838, "c": 11.248}, "sites": [["Ba", "2a", 0, 0, 0], ["Au", "2a", 0, 0, 0.3876], ["Al", "2a", 0, 0, 0.6099], ["Sn", "4b", 0, 0.5, 0.2508]], "relaxed_in": "r²SCAN", "starting_structure": "a calculated one from the Open Quantum Materials Database"}, "ground_state": {"method": "r²SCAN", "program": "our DFT code", "energy_above_hull_meV_per_atom": 51, "magnetic_order": "none"}, "notes_on_the_results": {"notes": ["Within 1.5 eV of the Fermi level the density of states, per eV and atom and averaged over about 0.1 eV, is highest (0.55) at −0.90 eV. Within 1.5 eV of the Fermi level it is lowest (0.20) at +0.65 eV."]}, "run_times": {"this_property": ["Our DFT code, r²SCAN single point with density of states, 2 runs (5 atoms, 8×8×8 k-mesh, 15×15×15 k-mesh for the density of states): 49 to 56 s each on 4 vCPUs (AMD EPYC).", "Of these, the runs added for the analysis of the shells (methods run: r²SCAN) used 3.7 vCPU-minutes.", "Of these, the runs added for the analysis of the Fermi level (methods run: r²SCAN) used 3.3 vCPU-minutes.", "A calculation may also rest on runs that weren't added for it."]}}